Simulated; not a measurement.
{"formula": "NaHS4", "space_group": "P-1", "property": "spin–orbit splittings at the band edges", "method": {"name": "r²SCAN with spin–orbit coupling", "program": "dft", "known_error": "In our tests on 11 semiconductors with no atom heavier than tellurium, r²SCAN's split-off energies were typically 5% under the measured ones (in Carrier and Wei, arXiv:cond-mat/0403409), while its gaps are usually too narrow, and its spin splittings have had only one test against measurement (Sakano et al., arXiv:1205.3005)."}, "notes": ["The bands, and so the gap, were made self-consistent with spin–orbit coupling, with no atom moved.", "The crystal has an inversion, which with time reversal keeps every level twofold, so no band's spins are split.", "Coordinates of k are in the reciprocal axes of the conventional cell.", "The remaining notes are on the crystal's structure and ground state.", "The gap in r²SCAN+rVV10 is typically 20 to 30% too narrow, by our tests."], "caution": "The crystal's structure or ground state is in some doubt; see the notes after the results.", "structure": {"cell": {"a": 5.498, "b": 5.707, "c": 8.896, "alpha": 85.3, "beta": 78.61, "gamma": 81.26}, "sites": [["Na", "2i", 0.1919, 0.4759, 0.1473], ["H", "2i", 0.2446, 0.2806, 0.5309], ["S", "2i", 0.0367, 0.3224, 0.468], ["S", "2i", 0.3345, 0.4574, 0.8108], ["S", "2i", 0.2231, 0.9747, 0.1223], ["S", "2i", 0.4456, 0.0999, 0.8185]], "relaxed_in": "r²SCAN+rVV10", "starting_structure": "a calculated one from the Alexandria database"}, "values": {"r²SCAN_gap_without_the_coupling_eV": 1.32, "r²SCAN_gap_with_the_coupling_eV": 1.31, "valence_top_at": "Γ", "conduction_bottom_at": "zone-boundary point k = (0, 0, 0.5)", "valence_spin_splitting_meV": 0, "valence_spin_splitting_coefficient_α_eV_Å": 0, "conduction_spin_splitting_meV": 0, "conduction_spin_splitting_coefficient_α_eV_Å": 0}, "ground_state": {"method": "r²SCAN+rVV10", "program": "dft", "energy_above_hull_meV_per_atom": 67, "magnetic_order": "none"}, "notes_on_the_results": {"notes": ["Without the coupling, neither edge is a threefold level that lies clear of the other bands, so no split-off energy is given.", "The remaining notes are on the crystal's structure and ground state.", "The crystal's relaxation moved far from the starting structure."]}, "run_times": {"this_property": ["r²SCAN single point (12 atoms, 32 k-points): 8 s on 4 vCPUs (Intel Xeon).", "r²SCAN single point (12 atoms, 168 k-points): 8 s on 16 vCPUs (Intel Xeon).", "r²SCAN single point with band energies (12 atoms, 32 k-points, bands at 155 k-points): 11 s on 16 vCPUs (Intel Xeon).", "r²SCAN single point with band energies (12 atoms, 32 k-points, bands at 15 k-points): 11 s on 4 vCPUs (Intel Xeon).", "r²SCAN+SOC single point with band energies (12 atoms, 32 k-points, with a search for the band edges over many further k-points): 12 s on 16 vCPUs (Intel Xeon).", "Together these used 9.5 vCPU-minutes."]}}